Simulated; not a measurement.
{"property": "formation energy and charge levels of a defect in a 2D semiconductor or insulator", "host": "monolayer arsenene (buckled honeycomb)", "formula": "As", "defect": "an adatom of Pt", "symbol": "Pt_ad", "series": ["Adatoms on monolayer arsenene, with what is put in changing", "Monolayers with Pt as an adatom, with the host changing"], "method": "Plane-wave PAW DFT in our DFT code, on a free-standing monolayer that repeats only in its plane, with no symmetry and no vibrations. r²SCAN+rVV10 made 98 rough relaxations in a cell of 32 sites at one k-point, from different sites, remade bonds, random moves and net spins, and from the lowest neutral shapes among 120 relaxations in the learned potential PET-MAD and in another. r²SCAN+rVV10 relaxed the lowest few at each charge in the main cell of 72 sites at Γ, and HSE06, which has no dispersion here, relaxed the lowest few of those, and each charge's shape at the next. r²SCAN+rVV10 also tried HSE06's lowest. rev-vdW-DF2 relaxed only r²SCAN+rVV10's lowest, or failing that HSE06's. Each of these three functionals has its own lattice, which is held. Forces were brought under 0.025 eV/Å. The charges from −2 to +2 were tried. The screened hybrid is a single point on HSE06's structure. It is r²SCAN with a share of exact exchange that follows the sheet's calculated screening, from 8% at short range to 100% at long range. Spin–orbit coupling is only in the values that name it, which are single points with any moment along the normal. Each listed charge's lowest state in the main cell was tested by our DFT code's search for lower electronic states. A charged cell is corrected to a lone defect by our own form of the dielectric-slab correction (after Komsa and others, Phys. Rev. X 4, 031044), with r²SCAN+rVV10's static polarisabilities and the far atoms' potentials.", "lab_check_and_known_error": "This kind missed its lab check for levels, sites and ionisation energies, and passed it for the type of doping. The levels were measured by tunnelling in Mo and W dichalcogenides on substrates, while these sheets are free, and are themselves uncertain by 0.1 to 0.35 eV. With spin–orbit shifts added, HSE06's one-electron levels missed 21 measured depths by 0.30 eV on average (14% of the gap, against a mark of 10%), mostly by being shallower, and ordered 87% of clearly different pairs rightly. Its charge transition levels missed 12 by 0.29 eV (15%), the screened hybrid's by 0.27 (14%), and both ordered only 55% rightly. HSE06 had the measured type of doping in 24 of 26 cases, and the site, shape or spin in 10 of 14, some of them measured on thicker crystals, and two hosts' ionisation energies missed by 3% on average. Before doubtful measurements were set aside those were 25 of 29, 10 of 15 and, for three hosts, 6%. No formation energy was checked against a measurement. In r²SCAN+rVV10, and mostly in Mo and W dichalcogenides, a cell about twice as large moved formation energies and levels by 0.02 eV on average (under 1% of the mean energy or gap), though a shallow carrier's can move by 0.2. In that functional VASP repeated 49 formation energies to 0.02 eV on average (0.7% of their mean size), and 99 levels to under 0.01 eV (0.3% of the gap). In 59 cases from across this kind, a search with three times the starts found an HSE06 state that was over 0.1 eV lower (4% of a typical gap) at 10 of 195 charges, by up to 0.85 eV, though at none in a Mo or W dichalcogenide.", "definitions": "A defect counts as named while its guests stay near their sites and no other atom leaves its own by most of a bond. Other defects of the same atoms, such as swaps, weren't searched in full. Charge transition levels are thermodynamic, between the lowest shapes and spins found at each charge, and include the weakly screened energy of charging a sheet in vacuum. Of the band gaps, only the screened hybrid's and G₀W₀'s have that energy too, so a level just beyond another method's edge (a negative depth) can be inside a free sheet's gap. The screened hybrid's depths can be a few tenths of an eV too large, as its gap is mostly wider than G₀W₀'s and lacks spin–orbit coupling. A substrate or a dielectric would narrow the gap, and make donors and acceptors shallower. A carrier spreads over the cell if its mean weight on the outer half of the atoms is over 60% of that on all. A charge that is only such a carrier isn't counted, and a method that doesn't hold a charge has no value for its levels. A defect that is positive at mid-gap acts as a donor, and one that is negative as an acceptor, while a neutral one may still be a deep trap. There two charges are given where a level lies within 0.1 eV, and a neutral defect's spread carrier counts as given up. The screening length is 2π times the in-plane polarisability. One-electron levels are Kohn–Sham eigenvalues above that method's valence band, aligned by the far atoms with no charge correction. They're among the ten bands on either side of the last filled one, less those that spread over the cell. Without spin or spin–orbit coupling each holds two electrons. HSE06's solid reservoirs have r²SCAN+rVV10's cells, which are scaled to its own minimum unless they hold layers, chains or molecules. In a limit that is rich in one of the host's elements, the monolayer sets the other's, and no further compound is considered. A method in which the monolayer is unstable against its elements has no such limits. Heights count from the bent sheet, and nearest atoms are in Å from the defect's middle, with z along the normal. Moments are Hirshfeld's. A small v is a vacancy.", "notes": ["HSE06 suits metals poorly, so its formation energies that rest on metallic Pt are less sure, though the levels don't rest on that. In HSE06, r²SCAN+rVV10 and rev-vdW-DF2 that metal has a cohesion of about 4.9, 6.1 and 5.9 eV an atom.", "In HSE06 and r²SCAN+rVV10 neutral Pt_ad is metastable, since the same atoms are lower as another defect, which is described at the end. No barrier between them was calculated, and no other neutral value is of that form.", "Pt_ad(+1) is counted, in r²SCAN+rVV10 and the runs that start from it, with another shape. There: One Pt lies 0.92 Å beyond the sheet's outer plane of atoms, with 4 As at 2.31, 2.39, 2.58 and 2.61 Å. Of the host's atoms, these have drawn apart: As–As from 2.47 to 3.32 Å. The sheet bends by 0.3 Å across the cell.", "Pt_ad(+1) bends or strains the whole cell, so its energy depends on the cell's size.", "Pt_ad(-1) bends or strains the whole cell, so its energy depends on the cell's size.", "Pt_ad(-2) bends or strains the whole cell, so its energy depends on the cell's size.", "In HSE06 the level to the charge +2 lies well inside the valence band, and isn't listed.", "In the screened hybrid the charge -2 is stable over less than 0.15 eV, which is within the method's error."], "host_values": {"lattice_constants_Å": {"HSE06": [3.566], "r²SCAN+rVV10": [3.562], "rev-vdW-DF2": [3.593]}, "bonds_in_HSE06_Å": {"As–As": [2.47]}, "band_gap_eV": {"HSE06": 2.27, "screened hybrid": 3.08, "r²SCAN+rVV10": 1.92, "rev-vdW-DF2": 1.56, "r²SCAN+rVV10 with spin–orbit coupling": 1.8, "G₀W₀ from r²SCAN, on HSE06's structure": 3.05}, "valence_band_from_the_vacuum_eV": {"HSE06": -5.86, "screened hybrid": -6.29, "r²SCAN+rVV10": -5.67, "rev-vdW-DF2": -5.49, "r²SCAN+rVV10 with spin–orbit coupling": -5.54}, "static_screening_length_in_r²SCAN+rVV10_Å": 25.6}, "states": [{"charge": 1, "method": "HSE06", "net_spin_μB": 1, "structure": "One Pt lies 1.41 Å beyond the sheet's outer plane of atoms, bridging two atoms, with 2 As at 2.38 Å. The sheet bends by 0.7 Å across the cell.", "largest_moments_μB": ["Pt 0.52", "As 0.12", "As 0.12", "As 0.07", "As 0.07"], "Bader_charges_e": ["Pt -0.21"], "charge_correction_eV": 0.75, "nearest_atoms": ["Pt 0.00 0.00 1.56", "As 1.61 -0.26 -0.18", "As -1.61 -0.26 -0.18", "As 0.00 2.75 0.15", "As 0.00 -1.47 -1.61", "As 0.00 -3.28 0.09"], "next_states_found": [{"higher_by_eV": {"HSE06": 0.09}, "net_spin_μB": 1, "structure": "One Pt lies 0.96 Å beyond the sheet's outer plane of atoms, with 4 As at 2.32, 2.39 and 2.60 (×2) Å. Of the host's atoms, these have drawn apart: As–As from 2.47 to 3.25 Å. The sheet bends by 0.3 Å across the cell."}, {"higher_by_eV": {"HSE06": 0.09}, "net_spin_μB": 1, "structure": "One Pt lies 1.11 Å beyond the sheet's outer plane of atoms, in a hollow, with 3 As at 2.32, 2.36 and 2.48 Å. Of the host's atoms, these have drawn apart: As–As from 2.47 to 3.24 Å. The sheet bends by 0.5 Å across the cell."}]}, {"charge": 0, "method": "HSE06", "net_spin_μB": 0, "structure": "One As lies 0.75 Å outwards and 0.71 Å sideways from a site of As, with 1 Pt at 2.32 Å and 2 As at 2.49 Å. From it, that site's other neighbours are 1 As at 3.31 Å. One Pt lies 1.14 Å beyond the sheet's outer plane of atoms, in a hollow, with 3 As at 2.32, 2.36 and 2.54 Å. The sheet bends by 0.6 Å across the cell.", "Bader_charges_e": ["As +0.17", "Pt -0.41"], "nearest_atoms": ["As 0.28 -1.11 1.94", "Pt -0.28 1.11 2.25", "As 2.01 -1.39 0.16", "As -1.38 -1.50 0.13", "As 0.34 1.58 0.02", "As -1.57 2.87 0.95", "As 2.16 2.87 1.04", "As 2.16 -3.65 1.14", "As -1.58 -3.73 1.11", "As -3.27 -0.37 1.24", "As 3.95 -0.36 1.31"], "next_states_found": [{"higher_by_eV": {"HSE06": 0.33}, "net_spin_μB": 0, "structure": "One Pt lies 1.40 Å beyond the sheet's outer plane of atoms, in a hollow, with 3 As at 2.45 Å. The sheet bends by 0.4 Å across the cell."}]}, {"charge": -1, "method": "HSE06", "net_spin_μB": 1, "structure": "One As lies 0.77 Å outwards and 0.64 Å sideways from a site of As, with 1 Pt at 2.41 Å and 2 As at 2.48 Å. From it, that site's other neighbours are 1 As at 3.47 Å. One Pt lies 0.73 Å beyond the sheet's outer plane of atoms, in a hollow, with 3 As at 2.30 and 2.41 (×2) Å. Of the host's atoms, these have drawn apart: As–As from 2.47 to 3.43 Å. The sheet bends by 0.6 Å across the cell.", "largest_moments_μB": ["As 0.52", "As 0.06", "As 0.06", "Pt 0.05"], "Bader_charges_e": ["As -0.01", "Pt -0.49"], "charge_correction_eV": 0.71, "nearest_atoms": ["As 0.38 -1.14 2.01", "Pt -0.38 1.14 2.03", "As 1.95 -1.42 0.12", "As -1.40 -1.52 0.32", "As 0.45 1.64 -0.07", "As -1.97 2.94 1.98", "As 2.27 2.68 1.17", "As 2.19 -3.71 1.03", "As -3.20 1.60 0.31", "As -1.55 -3.80 1.19", "As -3.32 -0.55 1.55", "As 3.99 -0.47 1.15"], "next_states_found": [{"higher_by_eV": {"HSE06": 0.03}, "net_spin_μB": 1, "structure": "One Pt lies 0.21 Å from the sheet's middle plane, in a hollow, with 6 As at 2.48 (×4), 2.50 and 2.80 Å. Of the host's atoms, these have drawn apart: As–As from 2.47 to 3.58 Å (×2). The sheet bends by 1.2 Å across the cell."}]}, {"charge": -2, "method": "HSE06", "net_spin_μB": 0, "structure": "One As lies 0.75 Å inwards and 0.59 Å sideways from a site of As, with 3 As at 2.41 (×2) and 2.51 Å and 1 Pt at 2.71 Å. One Pt lies 0.10 Å from the sheet's middle plane, in a hollow, with 6 As at 2.50 (×4) and 2.71 (×2) Å. Of the host's atoms, these have drawn apart: As–As from 2.47 to 3.75 Å (×2). The sheet bends by 1.6 Å across the cell.", "Bader_charges_e": ["As +0.04", "Pt -0.42"], "charge_correction_eV": 2.96, "nearest_atoms": ["As 0.00 -1.32 0.67", "Pt 0.00 1.32 0.01", "As -1.65 0.22 1.53", "As 1.65 0.22 1.53", "As 1.65 2.42 -1.50", "As -1.65 2.42 -1.50", "As 0.00 -3.37 2.11", "As 0.00 3.95 -0.62", "As -1.69 -3.95 0.43", "As 1.69 -3.96 0.43", "As 3.30 -0.78 -0.02", "As -3.30 -0.78 -0.02"], "next_states_found": [{"higher_by_eV": {"HSE06": 0.25}, "net_spin_μB": 0, "structure": "One As lies 1.21 Å outwards and 0.67 Å sideways from a site of As, with 1 Pt at 2.44 Å and 2 As at 2.47 and 2.50 Å. From it, that site's other neighbours are 2 As at 3.22 and 4.78 Å. One Pt lies 0.58 Å inwards and 0.64 Å sideways from a site of As, with 6 As at 2.42 (×2), 2.44, 2.74, 2.91 and 2.95 Å. Of the host's atoms, these have drawn apart: As–As from 2.47 to 3.68 Å. The sheet bends by 1.0 Å across the cell."}]}], "lowest_neutral_shapes_of_the_search": [{"method": "r²SCAN+rVV10, roughly, in the small cell", "above_the_lowest_eV": 0.0, "net_spin_μB": 0, "structure": "One Pt lies 1.04 Å beyond the sheet's outer plane of atoms, in a hollow, with 3 As at 2.32, 2.38 and 2.48 Å. Of the host's atoms, these have drawn apart: As–As from 2.47 to 3.26 Å. The sheet bends by 0.2 Å across the cell."}, {"method": "r²SCAN+rVV10, roughly, in the small cell", "above_the_lowest_eV": 0.22, "net_spin_μB": 0, "structure": "One Pt lies 0.40 Å beyond the sheet's outer plane of atoms, in a hollow, with 4 As at 2.28, 2.37, 2.39 and 2.69 Å. Of the host's atoms, these have drawn together: As–As from 3.56 to 2.71 Å. Of the host's atoms, these have drawn apart: As–As from 2.47 to 3.24 Å and As–As from 2.47 to 3.89 Å. The sheet bends by 0.3 Å across the cell."}, {"method": "r²SCAN+rVV10, roughly, in the small cell", "above_the_lowest_eV": 0.27, "net_spin_μB": 0, "structure": "One Pt lies 1.43 Å beyond the sheet's outer plane of atoms, in a hollow, with 3 As at 2.40 and 2.46 (×2) Å. The sheet bends by 0.2 Å across the cell."}, {"method": "r²SCAN+rVV10, roughly, in the small cell", "above_the_lowest_eV": 0.4, "net_spin_μB": 0, "structure": "One Pt lies 1.23 Å beyond the sheet's outer plane of atoms, in line with a site of As on the sheet's far side along the normal, with 4 As at 2.39, 2.41 (×2) and 2.86 Å. The sheet bends by 0.2 Å across the cell."}], "the_same_neutral_atoms_as_another_defect": {"lower_by_eV": {"HSE06": 0.47, "r²SCAN+rVV10": 0.52}, "method": "HSE06", "net_spin_μB": 0, "structure": "One As lies 2.51 Å inwards and 0.24 Å sideways from a site of As, with 2 As at 2.47 and 2.49 Å and 1 Pt at 2.48 Å. From it, that site's other neighbours are 1 As at 2.90 Å. One Pt lies 0.35 Å from the sheet's middle plane, in a hollow, with 6 As at 2.42 (×2), 2.48, 2.50, 2.63 and 2.79 Å. Of the host's atoms, these have drawn apart: As–As from 2.47 to 3.08 Å. The sheet bends by 0.8 Å across the cell."}, "run_times": ["r²SCAN+rVV10 single point in our DFT code (32 atoms): 14 s on 4 vCPUs (AMD EPYC).", "r²SCAN+rVV10 rough relaxations of the search, up to eight in turn, in our DFT code, 19 runs (33 atoms): 41 to 2,152 s each on 4 vCPUs (AMD EPYC, Intel Xeon).", "relaxations with a learned potential, and not DFT (33 atoms): 6 s on one shared H100.", "relaxations with the learned potential PET-MAD, and not DFT (33 atoms): 63 s on 16 vCPUs (Intel Xeon).", "r²SCAN+rVV10 single point in our DFT code, 7 runs (72 to 73 atoms): 27 to 98 s each on 16 vCPUs (AMD EPYC, Intel Xeon).", "r²SCAN+rVV10 relaxation in our DFT code, 18 runs (73 atoms): 61 to 744 s each on 16 vCPUs (AMD EPYC, Intel Xeon).", "HSE06 single point in our DFT code (72 atoms): 18 s on one H200.", "HSE06 relaxation in our DFT code, 13 runs (73 atoms): 14 to 37 s each on one H100.", "HSE06 relaxation in our DFT code, 5 runs (73 atoms): 13 to 37 s each on one H200.", "HSE06 relaxation in our DFT code, 2 runs (73 atoms): 164 to 448 s each on 16 vCPUs (Intel Xeon).", "r²SCAN+rVV10 search for a lower electronic state in our DFT code, 8 runs (73 atoms): 125 to 245 s each on 16 vCPUs (AMD EPYC, Intel Xeon).", "HSE06 search for a lower electronic state in our DFT code, 2 runs (73 atoms): 25 to 32 s each on one H200.", "HSE06 search for a lower electronic state in our DFT code (73 atoms): 413 s on 32 vCPUs (AMD EPYC).", "screened hybrid single point in our DFT code (72 atoms): 25 s on one H100.", "screened hybrid single point with a search for a lower electronic state in our DFT code (73 atoms): 877 s on 32 vCPUs (AMD EPYC).", "rev-vdW-DF2 single point in our DFT code (72 atoms): 17 s on 16 vCPUs (AMD EPYC).", "rev-vdW-DF2 relaxation with a search for a lower electronic state in our DFT code, 5 runs (73 atoms): 45 to 264 s each on 16 vCPUs (AMD EPYC, Intel Xeon).", "r²SCAN+rVV10 spin–orbit single point in our DFT code (72 atoms): 17 s on one H200.", "r²SCAN+rVV10 spin–orbit single point with a search for a lower electronic state in our DFT code (73 atoms): 976 s on 32 vCPUs (Intel Xeon).", "HSE06 search for a lower electronic state in our DFT code, 5 runs (73 atoms): 25 to 31 s each on one H100.", "screened hybrid single point with a search for a lower electronic state in our DFT code (73 atoms): 92 s on one H200.", "r²SCAN+rVV10 spin–orbit single point with a search for a lower electronic state in our DFT code, 4 runs (73 atoms): 18 to 30 s each on one H100.", "screened hybrid single point with a search for a lower electronic state in our DFT code, 3 runs (73 atoms): 44 to 87 s each on one H100."]}